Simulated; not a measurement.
{"formula": "Mn3FeB4", "space_group": "Pm", "property": "relaxed structure and formation energy", "method": {"name": "r²SCAN", "program": "dft", "known_error": "On magnetic metals in our tests, it missed measured formation enthalpies by 0.08 eV per atom and volumes by 2% on average. Its competing phases and elements may have used one too. Put on one zero, their energies agreed within 0.13 meV per atom in nine of ten, but about one magnetic run in fifty ended in another state."}, "notes": ["A learned potential took the relaxation's first steps, and DFT finished it. No distortion of lower symmetry was looked for, except any that an order of spins or orbitals brings, so the crystal may be unstable against one.", "The hull is built from a list of measured and predicted phases of these elements, in the same method. Most of those were relaxed by a learned potential and then loosely by DFT, which in a few left the potential's cell as it was.", "In our tests the cohesive energies of 22 transition metals missed by 0.4 eV per atom on average, and a compound carries its elements' errors in proportion.", "The states at the Fermi level are averaged over about 0.1 eV.", "A label such as Mn1 counts that element's sites, in the structure's order.", "Our list of phases has no other structure of this formula, so none was compared.", "r²SCAN puts the magnetic metals Cr, Fe and Co too low in energy beside many of their compounds, so one that has been made can seem unstable, most of all where that element is among its competing phases. In our tests, the formation energies of CoSb, Co₂P, Zr₂Co, HfCo₂, FeGe, FeSi and Cr₃Si lay about 0.1 to 0.2 eV per atom above measured ones, but those of Pt's alloys with Cr or Fe (CrPt₃, FePt, FePt₃ and Fe₃Pt) lay about as far below.", "r²SCAN can give a metal moments that are too large, or that the real one lacks, and can choose the wrong order."], "values": {"formation_energy_eV_per_atom": -0.425, "energy_above_hull_meV_per_atom": 3, "cohesive_energy_eV_per_atom": 5.31, "band_gap_eV": 0.0, "states_at_fermi_level_per_eV_per_atom": 0.36, "unenhanced_sommerfeld_coefficient_mJ_per_K2_per_mol_of_atoms": 0.84, "density_g_per_cm3": 6.62, "volume_Å3_per_atom": 8.27, "magnetic_order": "ferromagnetic", "kind_of_order_is_decided_in_this_method": true, "net_moment_μB_per_formula_unit": 8.23, "dimensions_of_bonding": 3, "is_polar": true, "nearest_neighbours_Å": {"B–B": 1.79, "Mn–B": 2.15, "Fe–B": 2.16}, "neighbours": {"Mn1": "7 B at 2.15 to 2.20 Å, 2 Fe at 2.61 Å and 8 Mn at 2.65 to 2.96 Å", "Mn2": "7 B at 2.16 to 2.21 Å, 6 Mn at 2.63 to 2.96 Å and 4 Fe at 2.65 Å", "Mn3": "7 B (2 at 2.15, 3 at 2.17 and 2 at 2.20 Å), 8 Mn at 2.63 to 2.94 Å and 2 Fe at 2.94 Å", "Fe": "7 B at 2.16 to 2.22 Å, 8 Mn (2 at 2.61, 4 at 2.65 and 2 at 2.94 Å) and 2 Fe at 2.94 Å", "B1, B2 and B3": "2 B at 1.79 Å (110 to 111° apart), 2 Fe at 2.16 to 2.22 Å and 5 Mn at 2.15 to 2.21 Å", "B4": "2 B at 1.79 Å (110° apart), 6 Mn at 2.16 to 2.20 Å and 1 Fe at 2.20 Å"}, "lowest_mixture_of_other_formulas": [{"formula": "MnB", "space_group": "Pnma", "share_of_atoms": 0.5, "formation_energy_eV_per_atom": -0.468, "structure_is_from": "the Materials Project"}, {"formula": "MnFeB2", "space_group": "Amm2", "share_of_atoms": 0.5, "formation_energy_eV_per_atom": -0.387, "structure_is_from": "our own calculations"}], "energy_above_that_mixture_meV_per_atom": 3}, "structure": {"cell": {"a": 4.091, "b": 2.943, "c": 5.496, "beta": 90.03}, "sites": [["Mn", "1a", 0, 0, 0], ["Mn", "1a", 0.2561, 0, 0.4961], ["Mn", "1b", 0.4995, 0.5, 0.848], ["Fe", "1b", 0.7565, 0.5, 0.3484], ["B", "1a", 0.4948, 0, 0.1378], ["B", "1a", 0.7616, 0, 0.6402], ["B", "1b", 0.2639, 0.5, 0.2076], ["B", "1b", 0.9944, 0.5, 0.7077]], "relaxed_in": "r²SCAN", "before_relaxation": {"source": "a calculated one from the Open Quantum Materials Database", "space_group": "Pm", "cell": {"a": 4.087, "b": 2.97, "c": 5.437, "beta": 90.02}, "sites": [["Mn", "1a", 0, 0, 0], ["Mn", "1a", 0.255, 0, 0.5001], ["Mn", "1b", 0.4986, 0.5, 0.8514], ["Fe", "1b", 0.7562, 0.5, 0.3514], ["B", "1a", 0.4927, 0, 0.1422], ["B", "1a", 0.7612, 0, 0.6429], ["B", "1b", 0.2624, 0.5, 0.2103], ["B", "1b", 0.9927, 0.5, 0.7093]]}}, "notes_on_the_results": {"notes": ["The formation energy is relative to antiferromagnetic δ-Mn (lower in r²SCAN than its usual form), ferromagnetic bcc Fe and α-rhombohedral B.", "The relaxed crystal is itself among the listed phases, one from OQMD."]}, "run_times": {"relaxation_and_ground_state": ["The learned potential PET-OMat, first guess at the structure, which DFT may not use (8 atoms): 12 s on 4 vCPUs (AMD EPYC).", "r²SCAN single point, 19 runs (8 atoms): from 12 s (480 k-points, light settings) to 29 s (480 k-points, spin-polarised, light settings) on 4 vCPUs (AMD EPYC), summing to 6.8 min.", "r²SCAN single point, 29 runs (spin-polarised): from 7 s (16 atoms, 252 k-points, light settings) to 37 s (16 atoms, 672 k-points) on 16 vCPUs (AMD EPYC), summing to 7.0 min.", "r²SCAN relaxation, 4 runs (spin-polarised): from 14 s (8 atoms, 540 k-points, 6 steps) to 38 s (16 atoms, 270 k-points, 6 steps) on 16 vCPUs (AMD EPYC), summing to 1.9 min.", "r²SCAN single point (8 atoms, 480 k-points, spin-polarised, light settings): 4.4 min on 4 vCPUs (AMD EPYC).", "r²SCAN single point with band energies (8 atoms, 1,296 k-points, bands at 808 k-points, spin-polarised): 37 s on 16 vCPUs (AMD EPYC).", "Together these used 3.3 vCPU-hours."]}}